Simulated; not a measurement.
{"formula": "Cs2PaNp3O12", "space_group": "P-1", "property": "orbital make-up of the electronic states", "method": {"name": "r²SCAN+U (U = 1 eV on Np), with Löwdin's projections of the states", "program": "dft", "known_error": "We haven't tested it with a U on an f shell, and without a U another choice of orbitals often changes a share by 10 to 60% of itself, and typically moves a centre by 0.1 eV, or by 0.3 for an early metal's d and 0.7 for a metal's p."}, "notes": ["The DFT code projects the states on free atoms' orbitals, made orthogonal by Löwdin's method, and our own script averages over energy, so counts and shares are approximate.", "A shell's centre is the mean energy of the middle 80% of its filled states, over all its element's atoms, and its marks are the means around their 10% and 90% points. Its count includes its share of the bonds, so a formally empty shell has one too.", "What a shell has below the lowest energy that is counted, as in the 2s bands of N, O and F, is left out, so its count can be short.", "Energies are from the valence-band top, and states are counted down to −12 eV, or −17 for Cs 5p. A shell may have gaps between its marks, so its centre is a mean and needn't be a level. Weight in a distant band can pull a mark far out, and the centre too.", "The U lowers the filled states of the shell that it acts on and raises the empty ones, so these figures depend on its size.", "In reality the 5f states of Pa and Np are much changed by spin–orbit coupling and by correlation, which are left out, so their figures are only a rough guide.", "The shares of the highest filled and the lowest empty state are means over any states that are degenerate with them. Those within 0.3 eV can differ, since a flatter band nearby can outweigh that state.", "The rest of the states lies in shells that aren't named, such as most elements' outer s, or in no orbital, as between the atoms. Most metals' empty p shells aren't projected on, so their neighbours' counts and shares take in part of that weight.", "The empty d shell of Cs isn't projected on, so the other atoms' shares take in part of that weight.", "The d shells of Pa and Np are wide enough to take in part of the neighbours' states, so their weight in the filled states can be too high.", "These states are calculated without spin–orbit coupling, which would split Cs 5p.", "The remaining notes are on the crystal's structure and ground state.", "The crystal's structure is within 0.1 Å of space group C2/m.", "Few compounds of Pa have been made, so a missing competing phase is likelier than usual.", "The ground state's moments on neptunium are the spins alone, without the orbital moments that spin–orbit coupling brings. The real moments on neptunium, and their order, may be quite different, or they may vanish.", "With spin–orbit coupling a gap in r²SCAN+U is usually too narrow, so it needn't be nearer the real one than the gap without.", "r²SCAN+U can choose the wrong magnetic order, or give one to a crystal that really has none.", "With a U, an order of the f orbitals can distort a crystal far more than it really does."], "caution": "The crystal's structure or ground state is in some doubt; see the notes after the results.", "values": {"filled_shells": {"Cs 5p": {"electrons_per_atom": 6.0, "centre_eV": -7.52, "lower_mark_eV": -7.6, "upper_mark_eV": -7.4}, "Pa 6d": {"electrons_per_atom": 1.6, "centre_eV": -3.62, "lower_mark_eV": -4.6, "upper_mark_eV": -2.1}, "Pa 5f": {"electrons_per_atom": 1.5, "centre_eV": -2.3, "lower_mark_eV": -3.5, "upper_mark_eV": -1.1}, "Np 6d": {"electrons_per_atom": 1.6, "centre_eV": -3.78, "lower_mark_eV": -4.7, "upper_mark_eV": -2.5}, "Np 5f": {"electrons_per_atom": 3.6, "centre_eV": -1.85, "lower_mark_eV": -3.4, "upper_mark_eV": -0.4}, "O 2p": {"electrons_per_atom": 4.5, "centre_eV": -2.72, "lower_mark_eV": -4.3, "upper_mark_eV": -1.2}}, "shares_within_0.3_eV_of_the_valence_band_top_percent": {"Np 5f": 79, "O 2p": 17, "Np 6d": 1, "Pa 5f": 1, "the rest": 2}, "shares_within_0.3_eV_of_the_conduction_band_bottom_percent": {"Np 5f": 86, "O 2p": 8, "Pa 5f": 3, "Pa 6d": 1, "Np 6d": 1, "the rest": 2}, "shares_of_the_highest_filled_state_percent": {"Np 5f": 77, "O 2p": 20, "Pa 5f": 1, "the rest": 2}, "shares_of_the_lowest_empty_state_percent": {"Np 5f": 89, "O 2p": 6, "Pa 6d": 2, "the rest": 3}, "other_spins_edge_below_the_valence_band_top_eV": 0.81, "other_spins_edge_above_the_conduction_band_bottom_eV": 0.04, "top_and_bottom_have_opposite_spins": false}, "structure": {"cell": {"a": 7.889, "b": 7.899, "c": 7.903, "alpha": 60.23, "beta": 60.42, "gamma": 60.67}, "sites": [["Cs", "2i", 0.3949, 0.3857, 0.8632], ["Pa", "1a", 0, 0, 0], ["Np", "1b", 0, 0, 0.5], ["Np", "1f", 0.5, 0, 0.5], ["Np", "1g", 0, 0.5, 0.5], ["O", "2i", 0.0642, 0.6832, 0.1842], ["O", "2i", 0.0737, 0.0668, 0.2051], ["O", "2i", 0.0831, 0.6648, 0.5494], ["O", "2i", 0.3098, 0.3062, 0.4272], ["O", "2i", 0.3128, 0.934, 0.8186], ["O", "2i", 0.3356, 0.9199, 0.4464]], "relaxed_in": "r²SCAN+U (U = 1 eV on Np)", "starting_structure": "a calculated one from the Alexandria database"}, "ground_state": {"method": "r²SCAN+U", "program": "dft", "energy_above_hull_meV_per_atom": 7, "magnetic_order": "ferrimagnetic", "kind_of_order_is_decided_in_this_method": false}, "notes_on_the_results": {"notes": ["The highest energy at which Cs 5p holds most of the states is −7.40 eV, and the next band begins 2.25 eV above that.", "The remaining notes are on the crystal's structure and ground state.", "The crystal's relaxation began in space group R-3m with 18 atoms in the primitive cell, and didn't keep that symmetry.", "The magnetic order is undecided, since the lowest states are too close to rank with confidence.", "The electrons with a U may settle in several states, and this is the lowest that a search found in this cell."]}, "run_times": {"this_property": ["r²SCAN+U single point with density of states (18 atoms, 4×4×4 k-mesh, 9×9×9 k-mesh for the density of states, spin-polarised): 4.7 min on 16 vCPUs (Intel Xeon)."]}}